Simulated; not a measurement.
{"formula": "CaMg2Rh", "space_group": "Pnma", "property": "phonon-limited electrical resistivity", "method": {"name": "Harmonic phonons and their coupling to the electrons by linear response in r²SCAN, without spin–orbit coupling, and then the Boltzmann equation, whose result our own script scales to the converged plasma energy", "program": "dft", "known_error": "In our tests it gave 0.35 to 1.6 times the measured resistivities of 37 compounds, and typically 0.85 times."}, "notes": ["Ca and Mg are ordered here on sites with like surroundings, over which a real sample may mix them at random. The resistivity is the ordered model's. Scattering by disorder is left out, and can far outweigh the phonons', so the disordered alloy's may be many times higher.", "The mesh of phonons stands for a supercell 11 Å wide. The electrons' smearing of 0.4 eV, with which the phonons were calculated, can hide a weak charge-density wave. For the sums over the Fermi surface, the phonons and their coupling were interpolated onto a much denser mesh.", "The resistivity that is given without an axis is the inverse of the conductivity's mean over directions, the mean free path is a mean too, and the plasma energy a root mean square.", "In our tests on 20 superconductors, λ in r²SCAN was typically 1.5 times the value inferred from experiment."], "caution": "Some of these results are doubtful; see the notes after them.", "structure": {"cell": {"a": 7.838, "b": 7.835, "c": 5.68}, "sites": [["Ca", "4c", 0.0343, 0.25, 0.0973], ["Mg", "8d", 0.1652, 0.0578, 0.6043], ["Rh", "4c", 0.3728, 0.25, 0.8809]], "relaxed_in": "r²SCAN", "starting_structure": "a calculated one from the Materials Cloud three-dimensional crystals database, as copied in the data set Massive Atomic Diversity"}, "values": {"resistivity_300K_microohm_cm": 20, "resistivity_by_axis_300K_microohm_cm": {"a": 23, "b": 15, "c": 23}, "resistivity_rise_300K_percent_per_K": 0.36, "resistivity_77K_microohm_cm": 3.3, "resistivity_of_8nm_wire_along_best_of_three_axes_300K_microohm_cm": 31, "current_weighted_mean_free_path_300K_nm": 9.9, "drude_lifetime_300K_fs": 17, "electronic_thermal_conductivity_by_wiedemann_franz_300K_W_per_m_K": 37, "plasma_energy_eV": 3.8, "plasma_energy_by_axis_eV": {"a": 3.5, "b": 4.3, "c": 3.5}, "root_mean_square_fermi_speed_1e6_m_per_s": 0.5, "states_of_both_spins_at_fermi_level_per_eV_per_atom": 0.49, "electron_phonon_coupling_lambda": 0.25, "transport_electron_phonon_coupling": 0.25, "phonon_energy_below_which_half_of_the_transport_coupling_lies_meV": 13, "phonon_energy_below_which_half_of_the_resistivity_at_77K_lies_meV": 11}, "ground_state": {"method": "r²SCAN", "program": "dft", "energy_above_hull_meV_per_atom": 0, "magnetic_order": "none"}, "notes_on_the_results": {"notes": ["In μΩ cm, the resistivity is 1207 times the transport coupling, λ_tr, over the square of the plasma energy in eV, times 0.96 for how fully 300 K excites the phonons, and times 0.99 for the rest: the current favours the states that scatter least, and the bands change within kT of the Fermi level. The rise with temperature and the value at 77 K are by Ziman's formula, which at 77 K lay 10 to 80% above the full Boltzmann equation in our tests.", "The wire is a square one along b, the best of three directions at right angles, whose walls scatter every electron diffusely. Wires in other directions may differ: in our two tests on cubic metals, they gave up to 7% more in NiAl, and about twice as much in ReO₃.", "The mean free path isn't scaled to the converged plasma energy, and its convergence with the mesh for the Fermi surface wasn't checked. With an eighth of the points on the mesh for the Fermi surface, the resistivity comes out within 1%, and the wire's differs by under 1%. The full mesh's density of states is within 3% of the converged one. The phonons' own mesh wasn't refined. At q = (0, 0.5, 0), q = (0, 0.5, 0.5), q = (0.5, 0, 0), q = (0.5, 0, 0.5), q = (0.5, 0.5, 0) and q = (0.5, 0.5, 0.5) in the reciprocal axes of the cell that is given, where a distortion would double the primitive cell, the phonons are merely interpolated, so an instability there could be missed."]}, "run_times": {"this_property": ["r²SCAN single point (16 atoms, 24 k-points): 10 s on 4 vCPUs (Intel Xeon).", "r²SCAN single point (16 atoms, 250 k-points): 11 s on 16 vCPUs (AMD EPYC).", "r²SCAN relaxation (16 atoms, 120 k-points, 3 steps): 10 s on 16 vCPUs (AMD EPYC).", "r²SCAN DFPT electron–phonon coupling with its ground state, Boltzmann resistivity and Eliashberg equations (16 atoms, 108 k-points, 4-point q-mesh, 2,048-point fine k- and q-mesh): 3.9 h on 60 vCPUs (Intel Xeon).", "Together these used 232 vCPU-hours."]}}